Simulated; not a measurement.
{"formula": "BaC2S2O6F6", "space_group": "C2/c", "property": "lattice thermal conductivity", "of": {"temperature_K": 600}, "method": {"name": "the phonons' Boltzmann equation with three-phonon, four-phonon and isotope scattering, and wave-like tunnelling between branches, on forces from r²SCAN+rVV10", "program": "The DFT code, phono3py 4.13 and FourPhonon 1.3, with our own scripts for the force constants", "known_error": "In our tests near 300 K, some in PBEsol, crystals that were too anharmonic for this method or had imaginary modes came out at 0.3 to 4 times the measured value."}, "notes": ["An element's sites are numbered in the order in which the structure lists them.", "Wavevectors q are in the reciprocal axes of the conventional cell.", "The remaining notes are on the crystal's structure and ground state.", "The gap in r²SCAN+rVV10 is typically 20 to 30% too narrow, by our tests."], "caution": "Some of these results are doubtful; see the notes after them.", "values": {"conductivity_W_per_m_K": null}, "structure": {"cell": {"a": 21.574, "b": 4.755, "c": 9.532, "beta": 108.65}, "sites": [["Ba", "4e", 0, 0.0568, 0.25], ["C", "8f", 0.1706, 0.3321, 0.5618], ["S", "8f", 0.0896, 0.4883, 0.5377], ["O", "8f", 0.05, 0.2455, 0.5509], ["O", "8f", 0.0695, 0.4091, 0.885], ["O", "8f", 0.0992, 0.3003, 0.1509], ["F", "8f", 0.1622, 0.1147, 0.4681], ["F", "8f", 0.1976, 0.2405, 0.6994], ["F", "8f", 0.2098, 0.4807, 0.0301]], "relaxed_in": "r²SCAN+rVV10", "starting_structure": "a measured one from the Crystallography Open Database"}, "ground_state": {"method": "r²SCAN+rVV10", "program": "dft", "energy_above_hull_meV_per_atom": 118, "magnetic_order": "none"}, "notes_on_the_results": {"notes": ["The conductivity isn't settled, since the calculation gives its phonons a mean width of 38.3% of their frequencies, counting none as over 100%, which is too wide for the method, whose limit is 8%. That width may be the method's error, since the crystal has stiff bonds, with phonons up to 1330 cm⁻¹, and where such bonds swing, as in a molecular ion, this method can overstate four-phonon scattering. Without four-phonon scattering, whose calculated rates are unsure once they are so high, the mean width would be 6.3%. The fitted force constants give no imaginary phonon.", "Much of the heat would pass by tunnelling between modes, which this method overestimates in a crystal of weakly bound layers, chains or molecules. The solution itself came to 1.70 W/(m K), as a mean over directions. That and the figures below may be far off, and count as no values. In our tests, crystals that were too anharmonic mostly came out at 0.4 to 0.9 times their measured conductivities, but CuI at 4 times. The force constants were fitted to the forces in 70 randomly displaced supercells, with Born charges found by perturbation theory with r²SCAN.", "By direction, the solution came to 1.03 W/(m K) along a, 1.87 along b and 2.15 along c, and its principal values are 1.02, 1.87 and 2.20. The lowest lies 7° from a. The lowest isn't settled, since much of it is tunnelling between modes, which this method overestimates across weakly bound layers or chains.", "The heat capacity is 2.57 MJ/(m³ K). In displacements as large as classical thermal motion's, the cubic forces are 18% of the harmonic ones. The strongest bonds set that figure, which says little of a loosely held atom. Over all the modes, most of which carry little heat, the phonons' widths are on average 38.3% of their frequencies, and would be 6.3% without four-phonon scattering. Four-phonon collisions make 59% of the scattering of those that carry the heat.", "Half of the heat is carried by phonons below 127 cm⁻¹, and nine tenths below 636, in a spectrum that reaches 1330 and whose widest gap runs from 765 to 1010. Half is carried by free paths of over 0.31 nm, in modes that hold 1.6% of the heat capacity. Half is carried by phonons that are faster than 1.2 km/s, and half by those that live longer than 0.41 ps. These medians follow whichever modes still carry the heat, so more scattering can raise them.", "By frequency, in steps of 200 cm⁻¹ from zero, the shares of the heat are 61, 8, 1, 23, 0 and 3%, with 4% above 1200. By branch, counted from the lowest at each wavevector, the first 6 carry 9, 10, 10, 6, 0 and 1%, and the other 96 together 64%.", "These are the 8 modes with the largest shares of the heat on this mesh of 126 wavevectors, each with its number of equivalent wavevectors, its frequency, speed and lifetime, and their joint share: branch 3 at q = (1/3, 0, 0), ×2, 16 cm⁻¹, 2.9 km/s, 2.9 ps, 7.8%; branch 4 at q = (0, 1/7, 0), ×2, 35 cm⁻¹, 2.9 km/s, 0.82 ps, 5.7%; branch 2 at q = (1/3, 0, −1/3), ×2, 22 cm⁻¹, 2.0 km/s, 0.82 ps, 3.3%; branch 72 at q = (1/3, 1/7, 0), ×4, 619 cm⁻¹, 2.0 km/s, 1.1 ps, 3.3%; branch 1 at q = (0, 1/7, 0), ×2, 17 cm⁻¹, 1.7 km/s, 0.93 ps, 2.2%; branch 2 at q = (1/3, 0, 0), ×2, 8 cm⁻¹, 1.5 km/s, 2.7 ps, 2.0%; branch 1 at q = (1/3, 0, 0), ×2, 8 cm⁻¹, 1.3 km/s, 3.2 ps, 1.9%; branch 72 at q = (2/3, 0, −1/3), ×2, 622 cm⁻¹, 2.5 km/s, 0.82 ps, 1.8%. The modes nearest Γ also stand for the longer waves that the mesh misses, so their shares, and those of the lowest frequencies, depend on the mesh. The four-phonon rates are sampled at random, so the lifetime and share of a mode that is scattered mostly that way can be far off.", "It would be 9% higher without four-phonon scattering, the same with one isotope of each element, and the same by relaxation times. Tunnelling between modes gives 98% of it, or 1.7 W/(m K), which is left out of the shares of the heat above. In grains of 100 nm, whose walls scatter every phonon, it is 1.70 W/(m K), or 100% as much. That includes 1.7 W/(m K) of tunnelling, which was calculated again with the walls' scattering added to the modes' widths. Of the heat in those grains, tunnelling aside, half is carried below 127 cm⁻¹ and nine tenths below 636, and the lowest three branches carry 29%. Tunnelling isn't calculated again for the mean values without four-phonon scattering and with one isotope of each element, but is held at 1.7 W/(m K).", "By the fitted force constants, the lowest optical mode at Γ is 27 cm⁻¹, with 63% of its kinetic energy on F (29% on F3 and 21% on F2) and 20% on Ba; and the lowest mode of the waves that double the cell, at the zone-boundary point q = (1, 0, 0), is 16 cm⁻¹, moving the atoms mostly along b, with 35% of its kinetic energy on Ba, 23% on O, 22% on F and 15% on S. Under 40 cm⁻¹ the fit can be off by tens of cm⁻¹, and can hide a weak instability. A mode can be low because its atoms are heavy, so these shares needn't show which atom is held most loosely.", "At 600 K its phonons are strongly damped. Heat then also shifts their frequencies, which is left out, and can change the value by a third or more. The widths and the four-phonon share may be too high, and the conductivity too low, since the crystal has stiff bonds, with phonons up to 1330 cm⁻¹, and where such bonds swing, as in a molecular ion, this method can overstate four-phonon scattering.", "A separate calculation of its harmonic spectrum, by frozen waves, found no imaginary mode at its own wavevectors.", "The remaining notes are on the crystal's structure and ground state.", "The crystal's relaxation moved far from the starting structure.", "Its volume ends 9% smaller than in the measured structure from which it began. The calculation leaves out thermal and zero-point expansion."]}, "run_times": {"this_property": ["Drawing of randomly displaced supercells: 4 s on 4 vCPUs (AMD EPYC).", "r²SCAN+rVV10 single point, 74 runs: from 9 s (102 atoms, 2 k-points) to 41 s (170 atoms, 6 k-points) on 16 vCPUs, summing to 24 min.", "r²SCAN DFPT permittivity and Born charges with their ground state (34 atoms, 24 k-points, further k-points of its own for the field's response): 24 s on 16 vCPUs (AMD EPYC).", "phono3py and FourPhonon, phonon Boltzmann transport with three-phonon scattering and randomly sampled four-phonon processes, after a fit of force constants to given forces (34 atoms, 126 three-phonon q-points): 13 min on 16 vCPUs (AMD EPYC).", "Together these used 9.9 vCPU-hours."]}}